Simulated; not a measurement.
{"formula": "HfO2", "space_group": "P4_2/nmc", "property": "point defect", "of": {"defect": "interstitial Al"}, "method": {"name": "r²SCAN supercell at one k-point, searched from several starting structures in PBEsol, corrected for its size, and set against HSE06's band edges", "program": "VASP 6.6.1, with our DFT code for the band edges and the permittivity, and pydefect 0.10.1 for the correction", "known_error": "This sort of defect wasn't checked systematically, but donors' levels deeper than 0.1 eV were 0.4 eV from measured ones on average, and anion vacancies' 0.6 eV; formation energies were 0.5 eV off for Schottky and Frenkel pairs, nearly all in halides, and a like calculation of neutral oxygen vacancies was 0.8 eV off."}, "notes": ["Charges from +3 to +1 were calculated, in a supercell of 60 atoms whose images lie 9.5 Å apart. There, at one mean-value k-point, away from Γ, VASP relaxed eight defect structures with PBEsol, and then, with r²SCAN, the best at each charge that the defect held. A relaxation stops, often at its first step in the second functional, once it is predicted to gain under 4 meV more in the first or 8 meV in the second, and that gain is counted. One that runs out of steps may have up to 50 meV left. The size correction (after Kumagai and Oba) uses a static permittivity of 17 to 174 by axis.", "Only its likeliest places were calculated, so a lower one may have been missed. Only the nearest neighbours are listed, so longer bonds may be left out.", "The remaining notes are on the crystal's structure and ground state.", "The gap in r²SCAN is typically 20 to 30% too narrow, by our tests."], "caution": "Some of these results are doubtful; see the notes after them.", "structure": {"origin_choice": 2, "cell": {"a": 3.577, "c": 5.203}, "sites": [["Hf", "2a", 0.75, 0.25, 0.75], ["O", "4d", 0.25, 0.25, 0.0539]], "relaxed_in": "r²SCAN", "starting_structure": "a calculated one from the Materials Project"}, "values": {"stable_charges": null, "transition_levels": null, "formation_energy_with_fermi_level_at_valence_band_top_eV": null, "formation_energy_with_fermi_level_in_mid_gap_eV": null}, "ground_state": {"method": "r²SCAN", "program": "our DFT code", "energy_above_hull_meV_per_atom": 48, "magnetic_order": "none"}, "notes_on_the_results": {"notes": ["The band edges are HSE06's, by our DFT code, 6.4 eV apart. Aligned by the mean electrostatic potential, HSE06's valence-band top lies 0.68 eV below r²SCAN's, and its conduction-band bottom 0.44 eV above r²SCAN's, whose gap is 5.25 eV with the supercell's settings. These values leave out spin–orbit coupling, which hardly changes the ground state's gap. Unless it is said below, a deep level stays put while those edges move, so its depth changes by that edge's shift.", "The defect's levels aren't settled, since at a charge of +1 the whole cell rearranged. Started from the same rearrangement, the perfect supercell gains nothing that matters in PBEsol, so the rearrangement is the defect's own, and reaches too far for this cell.", "The study goes on without counting those runs of the defect, so none of the numbers below is settled. As the Fermi level rises through the gap, the defect's charge goes from +3 to +2, then +1, then 0. (+3/+2) lies 5.27 eV above the valence-band top and 1.10 eV below the conduction-band bottom: its electron traps itself on a single Hf (one with 6 O neighbours). That comes from the closed shell's own orbital, counted from the band edge, which avoids the self-interaction that spreads such a carrier. This level moves with that edge, so HSE06's shift is no part of its depth. (+2/+1) isn't settled: it comes out 5.64 eV above the valence-band top and 0.73 eV below the conduction-band bottom, but would move towards the trapped electron's level by as much as that one is too deep. The crossing (+3/+1) doesn't depend on that, and lies 5.45 eV above the valence-band top. (+1/0) isn't settled: at a charge of 0, its electron might trap itself in so polar a crystal, and no distortion that would trap it was calculated. It isn't known whether the defect can turn negative.", "At a charge of +3, it has 6 O at 1.86 to 1.93 Å, and one Hf atom has moved 0.7 Å away from it. At a charge of +1, it has 5 O at 1.83 to 2.12 Å, and one O atom has moved 0.8 Å away from it. At a charge of +2 the defect has the trapped electron. 65% of its orbital is on one Hf. The Hf's 6 bonds to O, of 1.98 to 2.14 Å, lengthen by between 0.02 and 0.12 Å.", "Formation energy, not settled: −0.14 eV with the Fermi level in mid-gap (−9.70 eV at the valence-band top and 7.58 eV or less at the conduction-band bottom), under the conditions of growth that favour the defect most, with a chemical potential, counted from the element at 0 K, of −0.39 eV for Al, in equilibrium with solid HfAl₂ from the Materials Project and solid Al₂O₃ from the Materials Project. Where the energy is below zero, the defect would form until it had moved the Fermi level.", "At a charge of +2 the defect can capture a hole from the valence-band top, which frees 5.27 eV. Its luminescence isn't settled, since its levels aren't, so these numbers are only for information. The atoms then move, by 5.4 amu^½ Å in mass-weighted distance, and give 1.33 eV to phonons, so the emission peaks at 3.95 eV. Of that relaxation, 0.45 eV is the correction for the cell's size, mostly for the ions' polarisation beyond it. The motion and its forces are only those within the cell. By the forces that set off that motion, the phonons' mean energy is 62 meV, and so the Huang–Rhys factor is 21. That makes the band 0.67 eV wide at half its height in the cold, and 0.74 eV at 300 K. The two states' parabolas cross 2.9 eV up, which is the classical barrier to capture without light. Any error in HSE06's gap passes into these energies.", "At a charge of +1 at least one starting structure didn't settle, or rearranged the whole cell, and is left out.", "These further numbers aren't settled. Another state at a charge of +1 isn't counted, since the whole cell rearranged. If it is counted, then by r²SCAN's own states, at +3, +2 and +1, without the trapped one, (+3/+1) lies 1.19 eV below the conduction-band bottom. With a calculated band mass of 0.91 free-electron masses, a hydrogen-like model would bind the electron at a charge of 0 by under 0.01 eV.", "No functional gave this defect settled charges or levels, so there are none to compare.", "The remaining notes are on the crystal's structure and ground state.", "The crystal lies 48 meV per atom above another structure of this formula, a measured one (COD 1528988) in space group P2_1/c."]}, "run_times": {"this_property": ["Our DFT code, r²SCAN single point (6 atoms, 150 k-points): 5 s on 4 vCPUs (AMD EPYC).", "Our DFT code, HSE06 single point with band energies (6 atoms, 72 k-points, bands at 3 k-points): 16 s on 16 vCPUs (AMD EPYC).", "Our DFT code, r²SCAN single point with band energies (6 atoms, 256 k-points, bands at 4 k-points): 7 s on 4 vCPUs (AMD EPYC).", "Our DFT code, r²SCAN DFPT Γ-point phonons, permittivity and Born charges with their ground state (6 atoms, 150 k-points, further k-points of its own for the field's response): 28 s on 4 vCPUs (AMD EPYC).", "pydefect, finite-size charge corrections, 18 runs: 2 to 6 s each on 4 vCPUs (AMD EPYC), summing to 57 s.", "Its runs, timed or not, include those on the perfect crystal, and any on an element, but not those behind its hull of competing phases."]}}